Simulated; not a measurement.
{"formula": "SrMnP2O7", "space_group": "P2_1/c", "property": "Bader charges", "method": {"name": "r²SCAN+U (U = 1.7 eV on Mn), with Bader's analysis of the density", "program": "our DFT code", "known_error": "In our tests on over 100 crystals, our DFT code's and VASP's mean charges of an element differed by 0.01 e in the median, and by about 0.3 e at most, in perchlorates, where our DFT code's match a calculation with all the electrons."}, "notes": ["A Bader charge is not an oxidation state: in a salt it's usually smaller, and in an alloy it also counts how the atoms share the space.", "Our own script averages the atoms' charges, and gives any maximum of the density on a bond between two like atoms of a non-metal or metalloid to those atoms.", "The remaining notes are on the crystal's structure and ground state.", "In our tests on oxides of divalent Mn or Ni, the gap in r²SCAN with a U was mostly too narrow, by up to 1.8 eV.", "r²SCAN+U can choose the wrong magnetic order, or give one to a crystal that really has none."], "values": {"mean_charges_e": {"Sr": 1.72, "Mn": 1.59, "P": 3.87, "O": -1.58}, "mean_basin_volumes_Å3": {"Sr": 17.0, "Mn": 11.1, "P": 2.8, "O": 15.8}}, "structure": {"cell": {"a": 5.389, "b": 8.413, "c": 13.901, "beta": 113.06}, "sites": [["Sr", "4e", 0.0607, 0.1666, 0.2747], ["Mn", "4e", 0.4252, 0.1474, 0.6019], ["P", "4e", 0.212, 0.7065, 0.022], ["P", "4e", 0.4127, 0.5336, 0.6686], ["O", "4e", 0.0527, 0.1701, 0.4672], ["O", "4e", 0.201, 0.6963, 0.9111], ["O", "4e", 0.2881, 0.6108, 0.5537], ["O", "4e", 0.2851, 0.0592, 0.7868], ["O", "4e", 0.2792, 0.6147, 0.7346], ["O", "4e", 0.3295, 0.1395, 0.1539], ["O", "4e", 0.4442, 0.6059, 0.097]], "relaxed_in": "r²SCAN+U (U = 1.7 eV on Mn)", "starting_structure": "a calculated one from the Materials Project"}, "ground_state": {"method": "r²SCAN+U", "program": "our DFT code", "energy_above_hull_meV_per_atom": 0, "magnetic_order": "antiferromagnetic"}, "run_times": {"this_property": ["Our DFT code, r²SCAN+U single point with Bader charges (88 atoms, 36 k-points, spin-polarised): 3.1 min on 16 vCPUs (AMD EPYC)."]}}